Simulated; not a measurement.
{"title": "Diffusion of Os through Nb₄N₃, by Nb vacancies", "series": ["Guests in Nb₄N₃, on the Nb site", "Os in conducting nitrides, on a metal's site"], "method": "Plane-wave PAW DFT in our DFT code, in a neutral periodic cell of the ideal crystal, of fixed size, at 0 K, with no zero-point energy or spin–orbit coupling. The learned potential PET-OMat-S 1.0 proposed starting structures, and gives none of the values. r²SCAN relaxed them with quicker settings: a 2×2×2 k-mesh, a smearing of 0.2 eV, coarser grids, larger cores for a host's late metals, and plane waves that fade out around 390 eV. r²SCAN's energies are single points at those structures, on a 6×6×6 mesh (interpolated from a coarser one) with that cutoff at 570 eV and a search for lower electronic and magnetic states, and are extrapolated from a smearing of 0.1 eV to none. PBEsol, RPBE and optB86b-vdW gave single points on the coarse mesh, with spin only where r²SCAN has moments and with those structures stretched to each one's own lattice, and take r²SCAN's correction for the mesh.", "search": "The potential found 26 forms and tried 93 paths between them. r²SCAN then made 17 relaxations, screened the saddles that could matter by single points, and made 11 climbing-image elastic bands, from bent starts. No saddle's vibrations were calculated. The search allows one vacancy, within 5.5 Å of the guest, and at most one host atom on a wrong site, so it leaves out clusters of vacancies. This is diffusion through the perfect lattice, while in a real film grain boundaries are often much faster.", "definitions": "The migration barrier is the highest saddle of the lowest path found on which the guest can travel without end, over the defect's lowest form. The pair has to travel as a whole, so the vacancy must also get round the guest, or leave it and come back. A binding energy is positive where the two attract. The activation energies are the highest saddle over the lone guest on its site, with and without the cost of making the vacancy, and hold at low temperature while few guests are paired. But where a vacancy costs less than the binding energy, most guests on these sites are paired in equilibrium, so the one with equilibrium vacancies counts from the pair, and equals the migration barrier. Clusters aren't allowed for. A guest that prefers another sort of site has to pay that difference too. A removed host atom goes to a reservoir at either of two limits. Each is where the host meets that pure element (body-centred cubic Nb; N₂ gas) or, if that comes first, where the other element's vacancies cost nothing. Each method has its own limits, which are named as in r²SCAN. These are outer bounds, which ignore antisites, the host's other compounds and any that the guest would form. A relaxation volume is by how much the defect would swell the crystal at a fixed shape (which the bulk modulus also assumes), and directions are on the conventional cell's three axes.", "known_errors": "Against measurements, the main method's activation energies with equilibrium vacancies, taken at a pure element's chemical potential or midway between the two and not at these records' narrower limits, were 51% off on average (2.25 eV, and at worst 101% too high, for Mo in MoSi₂) for 10 cases in TiC, ZrC, NbC, NiAl, MoSi₂, TiSi₂, CoSi₂ and TiN, and 9 were too high. That misses our mark for the values. The other functionals erred alike. The cell's size and the search's limits explain a part. The rest, which wasn't tested, is probably that real samples are off stoichiometry, and diffuse by clusters of defects or along boundaries. So diffusion in a real film may be many decades faster. The barrier wasn't checked apart from the other terms. In tests, a final mesh 1.6 times as dense moved 9 barriers by 0.01 eV on average (0.4% of their size, and 0.03 eV at most), and 21 vacancies' formation energies by 0.03 eV on average (1.4% of their size, and 0.13 eV at most). Cells of twice the size moved 14 barriers by 0.09 eV on average (3.0% of their size, and 0.39 eV at most), and 12 vacancies' formation energies by 0.07 eV on average (2.3% of their size, and 0.29 eV at most). VASP in our DFT code's place moved 7 barriers by 0.01 eV on average (0.3% of their size, and 0.02 eV at most), and 4 vacancies' formation energies by 0.01 eV on average (0.3% of their size, and 0.02 eV at most). The search can miss a lower path or form. Of 53 routes that a test searched again, twice as hard and with other potentials, 4 ended with a saddle or a resting form over 0.1 eV lower, and 2 with one that much higher, by up to 23% of the barrier. Binding energies are less sure in proportion. The denser mesh moved 7 of them by 0.03 eV on average (9% of their size, and 0.06 eV at most), and the larger cells moved 10 by 0.04 eV (10%, and 0.14 eV at most).", "host": {"name": "Nb₄N₃", "structure": "Nb₄N₃ type, which is rock salt with ordered vacancies on a quarter of the nitrogen sites", "space_group": "I4/mmm (139)", "r²SCAN lattice constants, Å": [4.396, 4.396, 8.615], "r²SCAN bulk modulus, GPa": 299, "supercell": "112 sites, at least 12.31 Å from their images", "formation energy, eV per atom": {"r²SCAN": -1.13, "PBEsol": -1.17, "RPBE": -0.84, "optB86b-vdW": -1.16}, "r²SCAN mean Bader charges, e": {"Nb": 1.36, "N": -1.82}, "r²SCAN chemical potentials, in eV from the pure elements'": {"Nb-rich (where N vacancies cost nothing)": {"Nb": -0.1, "N": -2.51}, "N-rich (where Nb vacancies cost nothing)": {"Nb": -1.73, "N": -0.34}}}, "values": {"migration barrier, eV": {"r²SCAN": 3.3, "PBEsol": 3.31, "RPBE": 3.12, "optB86b-vdW": 3.19}, "vacancy's formation energy, eV": {"against pure Nb": {"r²SCAN": 1.73, "PBEsol": 2.21, "RPBE": 1.45, "optB86b-vdW": 2.07}, "Nb-rich (where N vacancies cost nothing)": {"r²SCAN": 1.63, "PBEsol": 2.2, "RPBE": 1.37, "optB86b-vdW": 2.05}, "N-rich (where Nb vacancies cost nothing)": {"r²SCAN": 0.0, "PBEsol": 0.16, "RPBE": 0.0, "optB86b-vdW": 0.04}}, "activation energy with equilibrium vacancies, eV": {"Nb-rich (where N vacancies cost nothing)": {"r²SCAN": 4.68, "PBEsol": 5.28, "RPBE": 4.27, "optB86b-vdW": 5.02}, "N-rich (where Nb vacancies cost nothing)": {"r²SCAN": 3.3, "PBEsol": 3.31, "RPBE": 3.12, "optB86b-vdW": 3.19}}, "binding energy of the lowest pair, eV": {"r²SCAN": 0.24, "PBEsol": 0.23, "RPBE": 0.22, "optB86b-vdW": 0.22}, "activation energy at a fixed concentration of vacancies, eV": {"r²SCAN": 3.06, "PBEsol": 3.08, "RPBE": 2.9, "optB86b-vdW": 2.97}, "the path's highest hop that moves the guest": {"in which": "the guest moves 3.17 Å", "its top over the lowest pair, eV": {"r²SCAN": 3.0, "PBEsol": 2.88, "RPBE": 2.63, "optB86b-vdW": 2.82}}, "directions": "That barrier is for travel within the (0 0 1) plane or any equivalent. A vacancy that goes further than 5.5 Å from the guest wasn't tried, and might open more directions at that barrier.", "migration barrier in all three dimensions (an upper bound), eV": {"r²SCAN": 4.06, "PBEsol": 4.31, "RPBE": 3.83, "optB86b-vdW": 4.13}, "agreement": "r²SCAN, PBEsol, RPBE and optB86b-vdW put the migration barrier from 3.12 to 3.31 eV, a spread of 6% of r²SCAN's value."}, "rates": {"about": "Each is log₁₀ of a rate in s⁻¹, as ν exp(−E/kT) with that functional's energy. ν is 4.2 THz, the frequency in a sine-shaped well of the limiting hop's r²SCAN height, length and mass. That leaves out the entropy and the number of equivalent hops, which can add two or more decades, and an error of 0.1 eV is 0.75 decades at 400 °C.", "one pair's passages over the highest saddle": {"100 °C": {"r²SCAN": -31.9, "PBEsol": -32.1, "RPBE": -29.6, "optB86b-vdW": -30.5}, "400 °C": {"r²SCAN": -12.1, "PBEsol": -12.2, "RPBE": -10.8, "optB86b-vdW": -11.3}, "800 °C": {"r²SCAN": -2.9, "PBEsol": -2.9, "RPBE": -2.0, "optB86b-vdW": -2.4}}}, "the lowest form, in r²SCAN": {"form": "The guest is on a site of Nb, 0.17 Å from its centre. Empty site: Nb (3.0 Å from the guest).", "guest's nearest atoms' distances, Å": {"N": [2.05, 2.14, 2.16, 2.16]}, "guest's Bader charge, e": 0.27, "guest's Bader volume, Å³": 16.8, "guest's moment, μB": 0.0, "relaxation volume, Å³": -6.8, "atoms around the guest (x y z from it, Å)": "N 0.04 0.00 -2.05; N -2.13 0.00 0.24; N 0.00 0.00 2.16; N 2.15 0.00 0.24; Nb 0.08 2.17 -1.91; Nb 0.08 -2.17 -1.91; Nb -2.20 0.00 -1.93; Nb 2.19 2.11 0.13; Nb 2.19 -2.11 0.13; Nb -2.19 2.18 0.16; Nb -2.19 -2.18 0.16; Nb 0.01 2.13 2.28; Nb 0.01 -2.13 2.28; Nb 2.19 0.00 2.46; Nb -2.18 0.00 2.49"}, "the highest saddle, in r²SCAN": {"on a hop in which": "an atom of Nb moves 3.03 Å", "that atom's nearest atoms' distances, Å": {"N": [2.06, 2.4, 2.46, 2.65], "Nb": [2.64, 2.67]}, "guest's nearest atoms' distances, Å": {"N": [2.09, 2.12, 2.15, 2.18]}, "guest's Bader charge, e": 0.25, "guest's Bader volume, Å³": 17.4, "guest's moment, μB": 0.0, "relaxation volume, Å³": -5.7, "atoms around the guest (x y z from it, Å)": "N 0.15 -0.06 2.08; N 0.10 -0.07 -2.11; N -2.13 -0.13 -0.21; N 2.18 -0.07 -0.13; Nb -2.02 -0.16 1.93; Nb 0.11 2.16 1.98; Nb -2.07 2.09 -0.11; Nb -0.01 -2.25 2.03; Nb 0.11 2.10 -2.22; Nb 2.26 2.09 -0.10; Nb 0.18 -2.20 -2.24; Nb 2.24 -2.23 -0.10; Nb 2.39 -0.07 2.09; Nb -2.09 -0.08 -2.43; Nb 2.31 -0.08 -2.38"}, "path": {"about": "Energies here are r²SCAN's with the quicker settings, over form A, which is the lowest with the final ones. These hops can be repeated without end, and each round advances the guest by 3.11 Å along [1 -1 0] on average.", "forms": {"A": {"energy, eV": 0.0, "form": "The guest is on a site of Nb, 0.17 Å from its centre. Empty site: Nb (3.0 Å from the guest)."}, "B": {"energy, eV": 0.05, "form": "The guest is on a site of Nb, 0.14 Å from its centre. Empty site: Nb (3.0 Å from the guest)."}, "C": {"energy, eV": 0.73, "form": "The guest is on a site of Nb, 0.17 Å from its centre. Empty site: Nb (3.1 Å from the guest)."}, "D": {"energy, eV": 0.28, "form": "The guest is on a site of Nb, 0.11 Å from its centre. Empty site: Nb (5.4 Å from the guest)."}, "E": {"energy, eV": 0.57, "form": "The guest is on a site of Nb, 0.14 Å from its centre. Empty site: Nb (4.5 Å from the guest)."}}, "hops": [{"from": "B", "to": "C", "in which": "an atom of Nb moves 2.92 Å", "top, eV": 3.05}, {"from": "C", "to": "D", "in which": "an atom of Nb moves 3.03 Å", "top, eV": 3.34}, {"from": "D", "to": "E", "in which": "an atom of Nb moves 2.99 Å", "top, eV": 3.28}, {"from": "E", "to": "D", "in which": "an atom of Nb moves 2.99 Å", "top, eV": 3.28}, {"from": "D", "to": "C", "in which": "an atom of Nb moves 3.03 Å", "top, eV": 3.34}, {"from": "C", "to": "C", "in which": "the guest moves 3.17 Å", "top, eV": 2.98}, {"from": "C", "to": "B", "in which": "an atom of Nb moves 2.92 Å", "top, eV": 3.05}]}, "run_times": ["r²SCAN relaxation of the perfect supercell, in our DFT code (112 atoms): 61 s on 16 vCPUs (AMD EPYC).", "r²SCAN single points at the full cutoff, on the fine mesh with a search for lower electronic states, and on the coarse mesh, in our DFT code, 14 runs (111 to 112 atoms): 51 to 85 s each on one H100.", "single points in PBEsol, RPBE, optB86b-vdW, in our DFT code, 4 runs (111 to 112 atoms): 11 to 100 s each on one H100.", "relaxations of a reference crystal or molecule in each functional, in our DFT code, 8 runs (1 to 7 atoms): 7 to 184 s each on 8 vCPUs (AMD EPYC, AMD EPYC 9755).", "a search for forms and paths with the learned potential PET-OMat-S 1.0, which only proposes structures (111 atoms): 582 s on 8 vCPUs (Intel Xeon).", "a stretch of the search for the lowest path, which is many r²SCAN relaxations and elastic bands, in our DFT code (111 atoms): 323 s on one H100.", "a search for single sites' forms with the learned potential PET-OMat-S 1.0, which only proposes structures, 2 runs (111 to 112 atoms): 100 to 933 s each on 4 vCPUs (AMD EPYC, Intel Xeon).", "r²SCAN relaxations of one site, in our DFT code, 2 runs (111 to 112 atoms): 590 to 610 s each on 8 vCPUs (AMD EPYC, AMD EPYC 9755)."]}